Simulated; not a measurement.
{"formula": "YMnCo3B", "space_group": "P6/mmm", "property": "electric field gradients and quadrupole couplings", "method": {"name": "r²SCAN", "program": "dft", "known_error": "In our tests on 74 crystals, none a known magnet or with a U, 83 quadrupole couplings lay typically 10% from the measured ones, but small ones can be far off, and in four salts with nearly degenerate d orbitals Fe's Mössbauer splittings were mostly 1.6 to 3 times too large."}, "notes": ["The gradients are for atoms at rest. Vzz is the tensor's principal value of largest size. A coupling is the size of eQVzz/h, for the isotope's tabulated quadrupole moment Q (Stone, IAEA, INDC(NDS)-0833, 2021). A site's number counts its element's sites in the structure's order.", "The gradients are those of the magnetic state, whose order, uneven filling of the orbitals or slight distortion can give a site a gradient or an asymmetry that the structure's symmetry forbids. Where it makes a site's atoms differ, the largest is given. An NQR line leaves out the hyperfine field of that order, which would split it.", "The remaining notes are on the crystal's structure and ground state.", "r²SCAN puts the magnetic metals Cr, Fe and Co too low in energy beside many of their compounds, so one that has been made can seem unstable, most of all where that element is among its competing phases.", "r²SCAN can give a metal moments that are too large, or that the real one lacks, and can choose the wrong order."], "caution": "Some of these results are doubtful; see the notes after them.", "values": {"sites": {"Y1": {"Vzz_1e21_V_per_m2": 5.39, "asymmetry": 0.0}, "Y2": {"Vzz_1e21_V_per_m2": 9.76, "asymmetry": 0.0}, "Mn": {"Vzz_1e21_V_per_m2": -4.24, "asymmetry": 0.0, "isotope": "55Mn", "quadrupole_coupling_size_MHz": 33.8, "highest_NQR_line_MHz": 10.2}, "Co": {"Vzz_1e21_V_per_m2": 4.28, "asymmetry": 0.05, "isotope": "59Co", "quadrupole_coupling_size_MHz": 43.4, "highest_NQR_line_MHz": 9.3}, "B": {"Vzz_1e21_V_per_m2": -0.33, "asymmetry": 0.0, "Vzz_axis": "along c", "isotope": "11B", "quadrupole_coupling_size_MHz": 0.322, "highest_NQR_line_MHz": 0.161}}}, "structure": {"cell": {"a": 5.094, "c": 6.908}, "sites": [["Y", "1a", 0, 0, 0], ["Y", "1b", 0, 0, 0.5], ["Mn", "2c", "1/3", "2/3", 0], ["Co", "6i", 0.5, 0, 0.294], ["B", "2d", "1/3", "2/3", 0.5]], "relaxed_in": "r²SCAN", "starting_structure": "a calculated one, made by putting other elements into a structure from the Materials Project or the Crystallography Open Database and relaxing it with the learned potential PET-OMat"}, "ground_state": {"method": "r²SCAN", "program": "dft", "energy_above_hull_meV_per_atom": 57, "magnetic_order": "antiferromagnetic"}, "notes_on_the_results": {"notes": ["By Löwdin's projections, B's p orbital along the axis of Vzz holds 1.00 electrons, and the two across it 0.95 each on average. These counts move charge from anions to cations, so they compare only between sites with like neighbours, and to about 0.03 electron. In our tests an imbalance of under 0.2 electron followed the gradient poorly.", "At Y1, Y2, Mn and Co, a coarser mesh of k-points may change the gradient by up to a quarter, or by 0.04 × 10²¹ V/m² where it is small."]}, "run_times": {"this_property": ["r²SCAN single point with electric field gradients, 2 runs (24 atoms, spin-polarised): 40 s (400 k-points) and 77 s (845 k-points) on 16 vCPUs (AMD EPYC).", "r²SCAN single point (24 atoms, 400 k-points, spin-polarised): 47 s on 16 vCPUs (AMD EPYC).", "Together these used 44 vCPU-minutes."]}}